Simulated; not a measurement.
{"material": "amorphous SiO₂/largely crystalline HfO₂ with an oxide layer of 50% Nb and 50% P", "family": "dipole layers between amorphous silica and largely crystalline hafnia", "design": {"dopant": "P", "codopant": "Nb", "share": 50}, "added_cations_1e14_per_cm2": {"Nb": 3.63, "P": 3.63}, "method": "Learned potentials made this structure. NEP89 quenched the two films, and PET-MAD relaxed them, and then, with every mass set to 25 u, melted the middle of the stack at 5000 K, held it at 3200 K for 4.5 ps, cooled it to 1400 K in 9 ps and then to 100 K, and relaxed it. r²SCAN at 500 eV (PAW, Γ point, dipole correction) then relaxed it for up to 12 steps, towards 0.12 eV/Å. Atoms tagged 0 stayed where the potentials put them, and those tagged 2 moved as one body. The undoped stacks' and crystalline oxides' values were calculated beforehand in the DFT code, with the same PAW files. A threshold shift is the vacuum step of a blank, which is the same stack with a layer of HfO₂, less this stack's. In trials with P alone, no chain of bonds joined the silica to the hafnia in 3 of 16 cells. The shift of such a cell is that of two separate faces with the oxide between them, and not of a bonded gate stack.", "check_against_measurements": "This method missed its check: for six elements, differences between mean shifts were 0.32 V off, where 0.25 was allowed and predicting no change gives 0.44. That supports a large change's direction, and not its size. The other quantities are unchecked. No measured shift was compared for Nb. No measured shift was compared for P.", "limits": "There is no silicon channel, gate metal or fixed charge, and the layer was put at the interface by hand. The potentials have no explicit long-range electrostatics. PET-MAD's energies favour large dipoles more than r²SCAN's do, so it probably exaggerates differences between layers. The slab's free faces can set its gap. The melt's height is fixed by an assumed volume for each oxide, which the added thickness mostly repeats.", "note": "This is one small glass. Its step scatters from glass to glass by 0.6 to 1.2 V, depending on the layer, so only the mean of many is a prediction. A state's shares are as the DFT code divides it among the atoms, and another division would give other shares.", "zero_of_the_shifts": "The blank only adds HfO₂ to HfO₂, which should shift nothing, yet its vacuum step lies 0.26 ± 0.05 V from that of the stack with no layer, for an unknown cause. So the zero of these shifts is unsure by about that much, and those from the blank were mostly more negative than the measured ones.", "threshold_shift_of_all_cells_V": {"mean": -0.368, "standard_error": 0.099, "cells": 125, "mean_from_the_stack_with_no_layer": -0.098}, "left_out_of_the_mean_because": "the gap was under 0.2 eV", "r2SCAN": {"vacuum_step_hafnia_less_silica_eV": -3.797, "slab_gap_eV": 0.077, "highest_filled_state_shares": {"Si": 0.06, "O": 0.94, "Hf": 0.0, "Nb": 0.0, "P": 0.0}, "lowest_empty_state_shares": {"Si": 0.0, "O": 0.29, "Hf": 0.02, "Nb": 0.68, "P": 0.01}, "threshold_shift_V": 2.254, "largest_force_left_eV_per_angstrom": 0.107, "dopants": {"Nb": {"effective_coordination_number": 4.07, "oxygen_bond_angstrom": 1.891, "share_of_its_oxygens_on_Si": 0.06, "share_of_its_oxygens_on_Hf": 0.47}, "P": {"effective_coordination_number": 3.81, "oxygen_bond_angstrom": 1.534, "share_of_its_oxygens_on_Si": 0.14, "share_of_its_oxygens_on_Hf": 0.14}}, "Si_O_Si_bridges": 46, "oxygens_on_one_Si": 4, "O_O_bonds": 0}, "structure_from_the_learned_potentials": {"cell_angstrom": [10.5, 10.5, 30.0], "elements": "Si O Si Si Si O O O O Si O O Si O O O O O Si O O Si O O Si Si O Si O Si O O O O Si O O Si O Si O O O Si Si O Si Si Si O Si O O O Si O O O O O O O O Si O O O O O Si O O Hf O Hf O O O O O O Hf O O O Hf Hf O Hf O O Hf Hf Hf O O Hf O Hf O O Hf Hf Hf O Hf O O O Hf O O Hf Hf Hf O O O O O O Hf O O Hf O O O O O O O O O O Hf O O Hf Hf O O O O O Nb O O O O O O O O Nb O Nb O P P O O P O O O P O O O Nb O", "tags": "0000100111000100000111001101100111011011100001101100001110011011110010002212121222122121222221112111211221222211221221211221112222211111121111111111111111111111111111111111", "positions_angstrom": [[8.664, 9.329, 6.208], [10.185, 8.838, 6.147], [7.684, 6.596, 6.061], [7.259, 2.282, 8.487], [7.793, 8.847, 11.569], [2.057, 10.131, 6.129], [5.978, 1.662, 7.693], [2.537, 5.65, 11.276], [4.285, 7.465, 11.926], [2.791, 2.367, 9.05], [9.453, 3.037, 5.214], [3.985, 9.291, 7.604], [4.941, 5.082, 6.234], [10.114, 10.323, 9.414], [10.035, 4.465, 7.463], [1.264, 8.725, 8.193], [8.048, 9.364, 7.728], [1.68, 3.224, 8.26], [7.469, 8.053, 8.528], [3.185, 3.504, 18.808], [3.57, 7.301, 9.419], [2.754, 0.206, 13.59], [6.226, 5.941, 5.718], [8.746, 0.332, 5.598], [5.237, 4.37, 9.17], [3.847, 6.423, 10.758], [8.416, 2.32, 7.372], [9.199, 0.71, 10.402], [4.149, 3.192, 9.274], [5.539, 1.998, 6.148], [4.389, 0.881, 5.877], [0.043, 5.914, 12.223], [0.096, 7.946, 10.502], [7.935, 1.447, 9.695], [3.386, 0.126, 6.919], [2.26, 1.984, 10.504], [0.464, 4.862, 9.905], [2.026, 5.938, 6.082], [8.535, 10.272, 11.544], [4.776, 9.008, 11.774], [6.724, 3.703, 9.091], [6.88, 1.986, 5.225], [7.811, 8.13, 5.46], [4.512, 8.522, 8.906], [0.859, 4.606, 8.377], [10.162, 1.752, 11.184], [1.17, 2.059, 11.66], [1.22, 8.806, 6.571], [1.076, 4.982, 11.397], [5.047, 5.37, 10.433], [9.922, 4.499, 5.834], [8.8, 5.603, 5.439], [1.813, 5.718, 7.683], [5.887, 7.891, 8.387], [10.245, 7.469, 11.98], [1.152, 3.59, 12.191], [6.339, 9.045, 12.223], [4.932, 5.23, 7.838], [3.539, 5.602, 5.616], [3.87, 9.921, 12.787], [1.662, 1.105, 12.885], [0.9, 5.006, 5.318], [4.79, 9.468, 10.215], [0.839, 9.229, 9.694], [7.77, 8.163, 10.097], [8.753, 7.86, 12.453], [4.967, 3.49, 5.924], [1.839, 7.519, 5.829], [1.744, 9.697, 14.694], [8.409, 1.913, 5.801], [7.998, 6.759, 7.676], [3.024, 1.074, 8.162], [6.226, 5.224, 23.26], [7.337, 3.474, 22.969], [4.616, 10.49, 20.721], [10.059, 10.472, 22.772], [4.628, 3.619, 15.911], [7.668, 1.725, 24.783], [8.747, 1.649, 20.922], [4.859, 1.722, 24.735], [10.058, 3.467, 22.768], [3.561, 10.471, 24.358], [5.91, 10.388, 19.222], [2.089, 10.471, 22.966], [7.339, 10.476, 22.97], [1.722, 8.521, 19.179], [0.974, 1.721, 23.249], [5.898, 5.192, 21.093], [0.976, 8.721, 23.251], [2.417, 8.722, 24.781], [2.416, 1.724, 24.775], [8.814, 3.472, 24.356], [0.976, 5.22, 23.25], [9.742, 3.48, 20.672], [0.724, 1.85, 21.079], [2.069, 7.301, 15.134], [6.226, 8.726, 23.258], [8.622, 5.266, 20.885], [9.796, 6.943, 20.702], [0.597, 3.541, 19.127], [4.81, 10.474, 22.776], [4.486, 7.022, 20.61], [1.915, 5.228, 19.33], [8.813, 10.474, 24.358], [7.67, 5.223, 24.786], [1.778, 1.903, 19.278], [10.111, 1.722, 24.728], [4.86, 5.223, 24.734], [2.088, 6.971, 22.968], [6.223, 1.725, 23.259], [10.27, 8.733, 17.959], [5.628, 3.749, 19.058], [3.562, 6.971, 24.36], [3.559, 3.471, 24.359], [9.887, 10.425, 20.636], [10.056, 6.97, 22.768], [4.86, 8.721, 24.731], [2.464, 9.186, 17.353], [2.417, 5.221, 24.78], [8.444, 10.454, 19.097], [5.969, 1.805, 21.049], [8.816, 6.972, 24.359], [7.67, 8.728, 24.785], [1.055, 0.008, 19.406], [4.463, 3.52, 20.717], [3.345, 5.173, 20.849], [4.808, 6.972, 22.775], [10.112, 5.22, 24.725], [4.808, 3.472, 22.776], [2.089, 3.473, 22.963], [10.112, 8.717, 24.727], [2.001, 5.603, 17.067], [0.673, 8.615, 21.066], [8.636, 8.701, 20.877], [7.957, 6.454, 15.383], [7.17, 8.739, 19.448], [0.686, 5.194, 21.111], [7.338, 6.975, 22.975], [7.307, 1.587, 19.442], [7.184, 5.246, 19.417], [5.892, 8.702, 21.143], [8.206, 3.43, 19.222], [1.239, 1.425, 17.187], [0.596, 6.776, 19.161], [3.381, 8.968, 20.437], [6.096, 7.114, 15.858], [3.422, 1.659, 20.557], [5.586, 5.543, 14.662], [9.561, 5.681, 16.964], [4.158, 6.804, 16.475], [8.464, 6.984, 19.003], [5.811, 8.426, 14.849], [6.396, 1.895, 17.511], [3.082, 6.929, 19.141], [2.526, 0.344, 16.564], [7.082, 5.234, 17.268], [9.17, 7.609, 17.138], [10.244, 8.208, 15.395], [8.274, 5.102, 16.225], [1.002, 8.312, 14.597], [5.915, 7.009, 19.211], [1.971, 9.736, 10.645], [2.839, 6.201, 15.999], [3.366, 0.919, 14.918], [8.418, 3.834, 15.533], [3.118, 5.186, 14.833], [4.538, 4.436, 14.535], [3.765, 1.184, 17.768], [7.365, 8.293, 17.167], [0.813, 8.16, 13.103], [4.852, 2.787, 17.557], [4.453, 3.602, 13.358]]}, "structure_after_r2SCAN": {"cell_angstrom": [10.5, 10.5, 30.0], "elements": "Si O Si Si Si O O O O Si O O Si O O O O O Si O O Si O O Si Si O Si O Si O O O O Si O O Si O Si O O O Si Si O Si Si Si O Si O O O Si O O O O O O O O Si O O O O O Si O O Hf O Hf O O O O O O Hf O O O Hf Hf O Hf O O Hf Hf Hf O O Hf O Hf O O Hf Hf Hf O Hf O O O Hf O O Hf Hf Hf O O O O O O Hf O O Hf O O O O O O O O O O Hf O O Hf Hf O O O O O Nb O O O O O O O O Nb O Nb O P P O O P O O O P O O O Nb O", "tags": "0000100111000100000111001101100111011011100001101100001110011011110010002212121222122121222221112111211221222211221221211221112222211111121111111111111111111111111111111111", "positions_angstrom": [[8.664, 9.329, 6.208], [10.185, 8.838, 6.147], [7.684, 6.596, 6.061], [7.259, 2.282, 8.487], [7.849, 8.828, 11.558], [2.057, 10.131, 6.129], [5.978, 1.662, 7.693], [2.578, 5.624, 11.288], [4.29, 7.472, 11.938], [2.806, 2.378, 9.033], [9.453, 3.037, 5.214], [3.985, 9.291, 7.604], [4.941, 5.082, 6.234], [10.128, 10.32, 9.415], [10.035, 4.465, 7.463], [1.264, 8.725, 8.193], [8.048, 9.364, 7.728], [1.68, 3.224, 8.26], [7.469, 8.053, 8.528], [3.544, 3.715, 18.688], [3.567, 7.313, 9.437], [2.845, 0.294, 13.441], [6.226, 5.941, 5.718], [8.746, 0.332, 5.598], [5.253, 4.376, 9.164], [3.868, 6.422, 10.756], [8.416, 2.32, 7.372], [9.197, 0.706, 10.379], [4.162, 3.2, 9.277], [5.539, 1.998, 6.148], [4.389, 0.881, 5.877], [0.124, 5.952, 12.26], [0.139, 7.945, 10.482], [7.919, 1.426, 9.688], [3.386, 0.126, 6.919], [2.277, 2.026, 10.498], [0.478, 4.872, 9.914], [2.026, 5.938, 6.082], [8.544, 10.273, 11.536], [4.844, 8.99, 11.744], [6.736, 3.705, 9.093], [6.88, 1.986, 5.225], [7.811, 8.13, 5.46], [4.512, 8.522, 8.906], [0.859, 4.606, 8.377], [10.146, 1.775, 11.15], [1.15, 2.082, 11.611], [1.22, 8.806, 6.571], [1.102, 4.99, 11.397], [5.076, 5.387, 10.426], [9.922, 4.499, 5.834], [8.8, 5.603, 5.439], [1.813, 5.718, 7.683], [5.887, 7.891, 8.387], [10.315, 7.493, 11.96], [1.138, 3.597, 12.196], [6.392, 8.961, 12.234], [4.932, 5.23, 7.838], [3.539, 5.602, 5.616], [3.994, 9.98, 12.734], [1.655, 1.124, 12.834], [0.9, 5.006, 5.318], [4.846, 9.464, 10.203], [0.882, 9.252, 9.695], [7.805, 8.137, 10.096], [8.835, 7.884, 12.467], [4.967, 3.49, 5.924], [1.839, 7.519, 5.829], [1.982, 9.781, 14.614], [8.409, 1.913, 5.801], [7.998, 6.759, 7.676], [3.024, 1.074, 8.162], [6.512, 5.464, 23.157], [7.624, 3.714, 22.866], [4.923, 10.724, 20.616], [10.345, 10.712, 22.669], [5.089, 3.925, 15.787], [7.954, 1.965, 24.68], [9.055, 1.902, 20.836], [5.145, 1.961, 24.632], [10.344, 3.707, 22.665], [3.848, 10.711, 24.256], [6.227, 10.649, 19.131], [2.376, 10.71, 22.864], [7.625, 10.716, 22.867], [2.031, 8.766, 19.056], [1.26, 1.961, 23.146], [6.202, 5.436, 20.991], [1.262, 8.961, 23.148], [2.704, 8.962, 24.678], [2.703, 1.964, 24.672], [9.1, 3.711, 24.254], [1.262, 5.46, 23.147], [10.063, 3.726, 20.568], [1.031, 2.093, 20.978], [2.228, 7.383, 15.072], [6.513, 8.965, 23.155], [8.931, 5.501, 20.808], [10.119, 7.173, 20.586], [0.929, 3.778, 19.033], [5.096, 10.714, 22.672], [4.794, 7.261, 20.493], [2.242, 5.457, 19.194], [9.099, 10.714, 24.255], [7.956, 5.462, 24.683], [2.091, 2.139, 19.151], [10.398, 1.962, 24.625], [5.146, 5.463, 24.631], [2.374, 7.211, 22.865], [6.51, 1.964, 23.156], [10.528, 9.001, 17.963], [5.98, 3.944, 18.982], [3.848, 7.21, 24.257], [3.846, 3.711, 24.256], [10.194, 10.667, 20.527], [10.343, 7.21, 22.665], [5.146, 8.961, 24.628], [2.761, 9.436, 17.26], [2.703, 5.461, 24.677], [8.752, 10.723, 19.02], [6.273, 2.043, 20.971], [9.102, 7.212, 24.256], [7.956, 8.968, 24.682], [1.373, 0.252, 19.336], [4.771, 3.747, 20.598], [3.658, 5.398, 20.727], [5.095, 7.212, 22.672], [10.398, 5.46, 24.622], [5.095, 3.712, 22.673], [2.375, 3.713, 22.86], [10.398, 8.957, 24.624], [2.348, 5.714, 16.981], [0.984, 8.842, 20.962], [8.952, 8.944, 20.781], [8.206, 6.819, 15.369], [7.49, 8.998, 19.357], [0.996, 5.446, 21.008], [7.624, 7.215, 22.872], [7.617, 1.85, 19.358], [7.5, 5.48, 19.327], [6.194, 8.941, 21.044], [8.548, 3.681, 19.125], [1.603, 1.672, 17.108], [0.908, 6.992, 19.02], [3.695, 9.206, 20.325], [6.335, 7.443, 15.86], [3.738, 1.876, 20.422], [5.902, 5.941, 14.575], [9.812, 5.93, 16.872], [4.39, 7.06, 16.381], [8.758, 7.201, 18.947], [6.014, 8.831, 14.972], [6.781, 2.171, 17.398], [3.391, 7.169, 19.037], [2.853, 0.584, 16.413], [7.349, 5.486, 17.189], [9.463, 7.867, 17.089], [10.494, 8.421, 15.399], [8.515, 5.411, 16.106], [1.205, 8.431, 14.518], [6.211, 7.256, 19.097], [1.995, 9.759, 10.651], [3.122, 6.368, 15.891], [3.485, 1.137, 14.702], [8.625, 4.193, 15.333], [3.473, 5.387, 14.728], [4.95, 4.755, 14.414], [4.174, 1.412, 17.529], [7.682, 8.599, 17.171], [0.918, 8.223, 13.063], [5.226, 3.033, 17.409], [4.939, 3.939, 13.226]]}, "run_times": ["melt and quench of 2 cells with the learned potential PET-MAD, 64 runs (172 atoms): 2,159 to 6,848 s each on 4 vCPUs (AMD EPYC, Intel Xeon).", "r²SCAN relaxation, 127 runs (172 atoms): 137 to 785 s each on 16 vCPUs (AMD EPYC, Intel Xeon).", "HSE06 single point, 4 runs (172 atoms): 536 to 922 s each on 16 vCPUs (AMD EPYC, Intel Xeon)."]}